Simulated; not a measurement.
{"formula": "C22H24O16Sm2", "space_group": "P-1", "property": "band gap under pressure", "method": {"name": "r²SCAN+rVV10, from cells of slightly less and more volume with the shape and atoms relaxed, at 0 K", "program": "our DFT code", "known_error": "In our tests of r²SCAN on nine mostly stiff crystals without moments, the gap's dE/d ln V was on average 1.0 eV from the measured one and its dE/dP 7 meV per GPa, though a soft crystal's error per GPa can be many times that; none of those tests used our PAW files with 4f in the core."}, "notes": ["Its molecules, chains or layers are only weakly bound to one another, so the modulus, and any slope per GPa, is rough.", "With 4f held in the core, the band edges are those of the other electrons, and the real crystal may have a 4f level between them.", "The remaining notes are on the crystal's structure and ground state.", "Sm is calculated as trivalent, with its 4f electrons held in the core, so their moment and levels are left out. Its PAW file is pslibrary's, regenerated with an added f projector that was set by agreement with VASP.", "Sm's empty 4f level may really lie below the conduction band, and narrow the gap.", "The gap in r²SCAN+rVV10 is usually too narrow, unless a real 4f level lies inside it."], "caution": "Some of these results are doubtful; see the notes after them.", "structure": {"cell": {"a": 6.776, "b": 10.096, "c": 10.38, "alpha": 90.84, "beta": 107.31, "gamma": 111.99}, "sites": [["Sm", "2i", 0.2417, 0.4107, 0.0795], ["H", "2i", 0.0734, 0.667, 0.6853], ["H", "2i", 0.0868, 0.8587, 0.1273], ["H", "2i", 0.0937, 0.8661, 0.3456], ["H", "2i", 0.1136, 0.4016, 0.5682], ["H", "2i", 0.1383, 0.5939, 0.4178], ["H", "2i", 0.2143, 0.7519, 0.122], ["H", "2i", 0.2354, 0.8406, 0.5888], ["H", "2i", 0.224, 0.121, 0.9878], ["H", "2i", 0.3272, 0.655, 0.6776], ["H", "2i", 0.3596, 0.3252, 0.4522], ["H", "2i", 0.4313, 0.0562, 0.7645], ["H", "2i", 0.4215, 0.2361, 0.9502], ["C", "2i", 0.0224, 0.4711, 0.5683], ["C", "2i", 0.1614, 0.5954, 0.6875], ["C", "2i", 0.1228, 0.1127, 0.2377], ["C", "2i", 0.1839, 0.9607, 0.4227], ["C", "2i", 0.194, 0.543, 0.8234], ["C", "2i", 0.2172, 0.097, 0.3837], ["C", "2i", 0.2623, 0.9465, 0.5591], ["C", "2i", 0.3324, 0.219, 0.4819], ["C", "2i", 0.3735, 0.0677, 0.6577], ["C", "2i", 0.4101, 0.2046, 0.6191], ["C", "2i", 0.4709, 0.6642, 0.278], ["O", "2i", 0.0389, 0.0051, 0.1479], ["O", "2i", 0.0619, 0.5368, 0.8893], ["O", "2i", 0.0686, 0.7589, 0.1023], ["O", "2i", 0.1315, 0.2373, 0.2138], ["O", "2i", 0.3488, 0.2153, 1.0206], ["O", "2i", 0.3515, 0.5002, 0.8739], ["O", "2i", 0.4146, 0.6784, 0.1505], ["O", "2i", 0.4221, 0.5412, 0.3137]], "relaxed_in": "r²SCAN+rVV10", "starting_structure": "a measured one from the Crystallography Open Database"}, "values": {"gap_slope_with_pressure_meV_per_GPa": null, "gap_slope_with_log_volume_eV": null, "least_direct_gap_slope_with_log_volume_eV": -0.88, "hydrostatic_bulk_modulus_GPa": 28.0}, "ground_state": {"method": "r²SCAN+rVV10", "program": "our DFT code", "energy_above_hull_meV_per_atom": 113, "band_gap_eV": 3.74, "magnetic_order_without_4f_moments": "none"}, "notes_on_the_results": {"notes": ["With 2% less and more volume (steps of 0.02 in ln V), and the shape and atoms relaxed, the pressure changes by +0.58 and −0.54 GPa, which is a bulk modulus of 28.0 GPa. Each 1% of volume changes a by 0.39%, b by 0.27% and c by 0.32%, and the angles too.", "The r²SCAN+rVV10 gap changes by −27 meV when squeezed and by +17 meV when stretched. Those make no single slope. The squeezed side alone gives a dE/d ln V of 1.36 eV and the stretched side 0.83, and neither counts as a result.", "The least direct gap changes by +15 meV when squeezed and by −21 meV when stretched, so its dE/d ln V is −0.88 eV and its dE/dP is 31.5 meV per GPa.", "A slope of under 1 eV in the volume is within the method's error, so even its sign is unsure.", "The remaining notes are on the crystal's structure and ground state.", "The crystal's relaxation moved far from the starting structure.", "Its volume ends 5% smaller than in the measured structure from which it began. The calculation leaves out thermal and zero-point expansion."]}, "run_times": {"this_property": ["Our DFT code, r²SCAN+rVV10 relaxation in a fixed cell, 11 runs (64 atoms, 72 k-points): from 45 s (1 step) to 4.6 min (8 steps) on 16 vCPUs, summing to 24 min.", "Our DFT code, r²SCAN+rVV10 single point with band energies, 3 runs (64 atoms, 18 k-points): from 13 s (bands at 23 k-points) to 25 s (bands at 39 k-points) on 16 vCPUs, summing to 62 s.", "Together these used 6.6 vCPU-hours."]}}